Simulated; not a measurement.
{"formula": "SrWON2", "space_group": "P1", "property": "point defect", "of": {"defect": "O on N's site", "site": ["N", "1a", 0.5114, 1.0057, 0.5053]}, "method": {"name": "r²SCAN supercell at one k-point, searched from several starting structures in PBEsol, corrected for its size, and set against HSE06's band edges", "program": "VASP 6.6.1, with our DFT code for the band edges and the permittivity, and pydefect 0.10.1 for the correction"}, "notes": ["Only the nearest neighbours are listed, so longer bonds may be left out."], "caution": "Some of these results are doubtful; see the notes after them.", "values": {"host_band_gap_eV": 1.41, "stable_charges": [1, 0], "transition_levels": [{"charges": "+1/0", "above_valence_band_eV": 1.4, "below_conduction_band_eV": 0.0, "kind": "shallow donor"}], "formation_energy_with_fermi_level_at_valence_band_top_eV": {"+1": -1.03, "0": 0.37}, "formation_energy_with_fermi_level_in_mid_gap_eV": -0.33, "growth_for_these_energies": {"chemical_potentials_from_elements_at_0_K_eV": {"O": -3.92, "N": -0.53}, "in_equilibrium_with": ["solid W₂N₃ from the Materials Project", "solid Sr₃W₂N₆ (structure by analogy)", "solid Sr₂W₂O₃N₃ from our own calculations"]}}, "structure": {"cell": {"a": 5.613, "b": 5.664, "c": 9.802, "alpha": 74.53, "beta": 73.71, "gamma": 60.72}, "sites": [["Sr", "1a", 0, 0, 0], ["Sr", "1a", 0.2345, 0.2729, 0.2445], ["Sr", "1a", 0.4874, 0.5349, 0.4836], ["Sr", "1a", 0.7432, 0.7678, 0.7451], ["W", "1a", 0.1028, 0.1576, 0.6115], ["W", "1a", 0.386, 0.3946, 0.8575], ["W", "1a", 0.6352, 0.6164, 0.1075], ["W", "1a", 0.8409, 0.9211, 0.3731], ["O", "1a", 0.2469, 0.7507, 0.2658], ["O", "1a", 0.2693, 0.1867, 0.7797], ["O", "1a", 0.4949, 0.0039, 0.036], ["O", "1a", 0.773, 0.7159, 0.2675], ["N", "1a", 0.0091, 0.5044, 0.5214], ["N", "1a", 0.2609, 0.7146, 0.7431], ["N", "1a", 0.4762, 0.5272, 0.0013], ["N", "1a", 0.5114, 1.0057, 0.5053], ["N", "1a", 0.7396, 0.2472, 0.2466], ["N", "1a", 0.7596, 0.2258, 0.7665], ["N", "1a", 0.9836, 0.507, 1.0007], ["N", "1a", 0.9972, 0.029, 0.4967]], "relaxed_in": "r²SCAN", "starting_structure": "a calculated one from the Open Quantum Materials Database"}, "ground_state": {"method": "r²SCAN", "program": "our DFT code", "energy_above_hull_meV_per_atom": 0, "magnetic_order": "none"}, "notes_on_the_results": {"notes": ["Charges from +1 to −1 were calculated, in a supercell of 60 atoms whose images lie 9.7 Å apart. There, at one mean-value k-point, away from Γ, VASP relaxed twelve defect structures with PBEsol, and then, with r²SCAN, the best at each charge that the defect held. A relaxation stops, often at its first step in the second functional, once it is predicted to gain under 4 meV more in the first or 8 meV in the second, and that gain is counted. One that runs out of steps may have up to 50 meV left. The size correction (after Kumagai and Oba) uses a static permittivity of 26 to 74 by axis. Of three sites it is on the one that is lowest at a charge of +1, by 0.06 and 0.23 eV in PBEsol. Its other charges were started only there, and on another site its levels may differ. Of the eight sites that N has, only three were calculated.", "Aligned by the mean electrostatic potential, HSE06's valence-band top lies 0.45 eV below r²SCAN's, and its conduction-band bottom 0.13 eV above r²SCAN's, whose gap is 0.82 eV with the supercell's settings. These values leave out spin–orbit coupling, which narrows the ground state's gap by 0.02 eV. Unless it is said below, a deep level stays put while those edges move, so its depth changes by that edge's shift.", "The level (+1/0) is shallow: no deeper state of its electron was found by a search that began in PBEsol, and a hydrogen-like model with a calculated band mass of 0.61 free-electron masses binds it by under 0.01 eV.", "At a charge of +1, it has 2 W at 1.97 to 2.13 Å and 1 Sr at 2.65 Å, where N had 2 W at 1.86 to 2.07 Å and 1 Sr at 2.71 Å.", "By these energies the crystal can't form from N₂ and O₂ at 1000 K and 1 bar (−1.03 eV for N and −1.10 eV for O), so the growth that needs the least of those gases is taken, whether or not it is the best.", "At a charge of −1 the extra electrons spread widely from each of the search's usual starting structures that settled in PBEsol, whose conduction band lies too low. A DX centre isn't ruled out.", "With the Fermi level at the valence-band top, the formation energy is 1.99 eV at a charge of −1. By these runs that charge is never stable, and in a larger cell the defect may not keep it.", "With the Fermi level less than 1.03 eV above the valence-band top its energy is below zero, so it would form until it had pushed the Fermi level back.", "The remaining notes are on the crystal's structure and ground state.", "At its size, the gap in r²SCAN is typically 20 to 40% too narrow, by our tests, and can be under half the real one."], "on_the_method": {"known_error": "This sort of defect wasn't checked systematically, but donors' levels deeper than 0.1 eV were 0.4 eV from measured ones on average, and anion vacancies' 0.6 eV; formation energies were 0.5 eV off for Schottky and Frenkel pairs, nearly all in halides, and a like calculation of neutral oxygen vacancies was 0.8 eV off."}}, "run_times": {"this_property": ["Our DFT code, r²SCAN single point (20 atoms, 32 k-points): 16 s on 4 vCPUs (AMD EPYC).", "Our DFT code, HSE06 single point with band energies (20 atoms, 75 k-points, bands at 1 k-point): 3.2 min on 32 vCPUs (AMD EPYC).", "Our DFT code, r²SCAN single point with band energies (20 atoms, 75 k-points, bands at 4 k-points): 12 s on 16 vCPUs (AMD EPYC).", "Our DFT code, r²SCAN DFPT Γ-point phonons, permittivity and Born charges with their ground state (20 atoms, 108 k-points, further k-points of its own for the field's response): 4.7 min on 16 vCPUs (AMD EPYC).", "pydefect, finite-size charge corrections, 12 runs: 2 to 3 s each on 4 vCPUs (Intel Xeon), summing to 25 s.", "Its runs, timed or not, include those on the perfect crystal, and any on an element, but not those behind its hull of competing phases."]}}